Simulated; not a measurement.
{"formula": "Ca6CuSb2", "space_group": "P-62m", "property": "Mössbauer parameters", "of": {"nucleus": "121Sb"}, "method": {"name": "r²SCAN+rVV10", "program": "dft", "known_error": "In our tests its isomer shifts missed 16 measured ones by 0.5 mm/s on average, and its quadrupole couplings missed 83 measured ones of various elements, three of them Sb's, by 10% in the median."}, "notes": ["The parameters are for atoms at rest. Velocities are for the γ ray of 37.13 keV. The coupling is eQVzz, for the ground level's tabulated quadrupole moment Q of −543 mb (Stone, IAEA, INDC(NDS)-0833, 2021).", "The isomer shift is against InSb, from the density at the nucleus by a straight line that is fitted to the measured shifts of 16 sites. In our tests that line put InSb itself at +0.47 mm/s, and not at zero. How well it ranks similar crystals hasn't been tested.", "Spin–orbit coupling is left out, which can move the gradients at and beside Sb. In our tests it moved some heavy elements' by next to nothing, and Bi's in Bi₂Se₃ by over half."], "structure": {"cell": {"a": 8.281, "c": 4.541}, "sites": [["Ca", "3f", 0.4116, 0, 0], ["Ca", "3g", 0.7536, 0, 0.5], ["Cu", "1a", 0, 0, 0], ["Sb", "2d", "1/3", "2/3", 0.5]], "relaxed_in": "r²SCAN+rVV10", "starting_structure": "a calculated one from the Alexandria database"}, "values": {"sites": {"Sb": {"isomer_shift_mm_per_s": 1.46, "quadrupole_coupling_mm_per_s": null}}}, "ground_state": {"method": "r²SCAN+rVV10", "program": "dft", "energy_above_hull_meV_per_atom": 48, "magnetic_order": "none"}, "notes_on_the_results": {"notes": ["At Sb the calculation gives a quadrupole coupling eQVzz of 0.00 mm/s, from Vzz = +0.008 along c and η = 0 (a coarser mesh of k-points changes it by 0.01 mm/s), with Vzz in 10²¹ V/m². The mesh changes the quadrupole coupling by more than its size, so it isn't given as a value.", "By Löwdin's projections, Sb's valence shell holds 1.58 s and 4.29 p electrons, of which the p orbital along the axis of Vzz holds 1.43 electrons, and the two across it 1.43 each on average. These counts move charge from anions to cations, so they compare only between sites with like neighbours, and to about 0.03 electron. In our tests an imbalance of under 0.2 electron followed the gradient poorly. In a few test crystals an s electron was worth about −19 mm/s of shift, and a p electron +1."]}, "run_times": {"this_property": ["r²SCAN+rVV10 single point with electric field gradients, 2 runs (9 atoms): 20 s (896 k-points) and 27 s (1,800 k-points) on 16 vCPUs (AMD EPYC).", "r²SCAN+rVV10 single point (9 atoms, 396 k-points): 55 s on 4 vCPUs (AMD EPYC).", "Together these used 16 vCPU-minutes."]}}